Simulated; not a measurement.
{"reaction": "[InBr]2 → 2 InBr", "what": "Splitting the dimer of indium monobromide, in the gas", "about": "Each species is calculated as one uncharged molecule in vacuum, in its lowest form found, whatever its form in a real solid, liquid or vapour. Molecules are chosen to fill series, and some have never been made.", "series": ["Splitting the dimer of MBr, in the gas", "Splitting the dimer of InZ, in the gas"], "method": {"program": "The DFT code, in Gaussian basis sets, with all electrons and scalar relativity (X2C).", "structures": "Shapes, conformers and spins were searched with the learned potential OrbMol-v2. The lowest few of each spin were then relaxed in PBE0-D3(BJ), which also gave the harmonic vibrations. That used x2c-TZVPPall on C and H, and the energies' basis on other atoms.", "energies": "Single points on those structures, each with a search for lower electronic states, in x2c-TZVPPall (quadruple zeta from K on) with added diffuse functions, and with no counterpoise correction. Open shells are unrestricted, and so is a singlet where that lowers it. Each species has the spin that is lowest in ωB97M-V, which is the main method. ωB97M(2) is a double hybrid.", "CCSD(T)": "On restricted Hartree–Fock orbitals, in x2c-TZVPPall, plus MP2's change on going to x2c-QZVPPall with added diffuse functions. Hf to Hg instead have cc-pwCVTZ-PP and cc-pwCVQZ-PP, with core potentials. The valence is correlated, with any shells just under it, and the rest is frozen. It isn't extrapolated to a complete basis.", "thermal_terms": "An ideal gas at 1 bar, of rigid rotors with PBE0-D3(BJ)'s unscaled harmonic vibrations. The entropy of modes under about 100 cm⁻¹ is damped by Grimme's formula. Only one conformer counts, so entropies and free energies of floppy molecules are rough. All the methods share these terms, and the spin–orbit shift.", "charges_and_bond_orders": "Intrinsic charges and spin populations come from the DFT code's own form of intrinsic atomic orbitals, and bond orders are Wiberg–Mayer indices in similar orbitals.", "spin_orbit_coupling": "Its shift is that of self-consistent two-component PBE0, in a triple-zeta basis with spin–orbit core potentials on heavy atoms. A light degenerate radical has its first-order lowering instead, and a free F, Cl or Br atom has its hydride's shift plus that lowering (an atom's from the DFT code's built-in PBE atom)."}, "check_against_measurements": "On 20 measured enthalpies of splitting dimers (halides of Li, Na, K, Al, Ga, In, Sn and Fe, and Al2Me6), ωB97M-V is off by a mean of 5 kJ/mol (3.1%), and passes the marks that were set beforehand. Its changes between like molecules are 14% off, and 28 of the 28 clear ones have the right sign. The other methods' mean errors are PBE0-D3(BJ) 3.7%, r²SCAN-D4 3.7%, ωB97M(2) 2.9%, CCSD(T) 1.5% on 12. CCSD(T)'s leaves out 2 cases with a free Cu atom or opposed spins, withheld by a rule made after this check showed that such values can be far off.", "check_of_the_search": "Of 139 random reactions that were searched again, with 2.5 times the effort and other random starts, 0 of 263 species and 2 of 32 saddles came out over 4 kJ/mol lower. The largest fall in a barrier was 41 kJ/mol (13%). The reaction enthalpies moved by a mean of 0.1 kJ/mol (0.04%). That leaves out 1 whose repeat hadn't ended.", "products_less_reactants": {"enthalpy_at_298_K_kJ_per_mol": {"ωB97M-V": 83.1, "PBE0-D3(BJ)": 86.2, "r²SCAN-D4": 86.7, "ωB97M(2)": 83.4, "CCSD(T)": 84.5}, "agreement": "The 5 values agree on its sign. They span 4 kJ/mol, or 4% of ωB97M-V's.", "its_parts_kJ_per_mol": {"ωB97M-V electronic energy": 86.2, "spin–orbit shift": -0.8, "PBE0-D3(BJ) zero-point energy": -1.0, "heating to 298 K": -1.4}, "PBE0-D3(BJ)_entropy_at_298_K_J_per_mol_K": 132, "ωB97M-V_Gibbs_energy_at_1_bar_kJ_per_mol": {"298 K": 44, "500 K": 14, "700 K": -15}, "D3(BJ)_dispersion's_part_of_PBE0's_value_kJ_per_mol": 10.3}, "ceilings_on_the_rate": {"method": "A rough ceiling, as no path was searched: the equilibrium constant, times the rate at which the two products would rejoin if every collision of hard spheres 5 Å across did so, and at most kT/h. A barrier to rejoining, a change of spin or the need to line up makes the real rate lower, perhaps by powers of ten. It's the forward rate alone, in the high-pressure limit, so a small molecule at a reactor's pressure can be far slower, and a surface far faster. The rates aren't checked against measurements, and an error of 10 kJ/mol changes one 8-fold at 300 °C. The methods share their entropies, whose error can be tenfold too, and isn't in the spread.", "200 °C": {"log10_of_the_rate_per_s": {"ωB97M-V": 7.3, "PBE0-D3(BJ)": 6.9, "r²SCAN-D4": 6.9, "ωB97M(2)": 7.2, "CCSD(T)": 7.1}, "spread_across_methods_in_powers_of_ten": 0.4, "in_ωB97M-V": {"set_by": "the products' parting", "ΔH_kJ_per_mol": 82, "log10_of_the_prefactor_of_exp(−ΔH/RT)_per_s": 16.3}}, "300 °C": {"log10_of_the_rate_per_s": {"ωB97M-V": 8.9, "PBE0-D3(BJ)": 8.6, "r²SCAN-D4": 8.6, "ωB97M(2)": 8.9, "CCSD(T)": 8.8}, "spread_across_methods_in_powers_of_ten": 0.3, "in_ωB97M-V": {"set_by": "the products' parting", "ΔH_kJ_per_mol": 81, "log10_of_the_prefactor_of_exp(−ΔH/RT)_per_s": 16.3}}, "400 °C": {"log10_of_the_rate_per_s": {"ωB97M-V": 10.1, "PBE0-D3(BJ)": 9.8, "r²SCAN-D4": 9.8, "ωB97M(2)": 10.0, "CCSD(T)": 9.9}, "spread_across_methods_in_powers_of_ten": 0.3, "in_ωB97M-V": {"set_by": "the products' parting", "ΔH_kJ_per_mol": 80, "log10_of_the_prefactor_of_exp(−ΔH/RT)_per_s": 16.3}}}, "species": [{"species": "[InBr]2", "name": "indium monobromide dimer", "formula": "Br2In2", "spin": "singlet", "starts_relaxed": {"by the learned potential": 48, "by DFT, until clearly higher": 3}, "in_PBE0-D3(BJ)": {"bonds_to_the_centre": [{"ligand": "Br", "count": 2, "binds": "bridging", "distances_Å": {"In–Br": [2.835, 2.836]}, "sum_of_those_bonds'_orders": 1.09, "ligand's_intrinsic_charge_e": -0.36}], "angles_degrees": {"Br–In–Br": [87]}, "distance_between_the_centres_Å": 4.129, "bond_order_between_the_centres": 0.0, "centre's_charge_e": {"intrinsic": 0.36, "Bader": 0.67}, "dipole_moment_D": 0.01, "highest_filled_level_eV": -6.51, "orbital_gap_eV": 4.72, "zero_point_energy_kJ_per_mol": 3.6, "entropy_at_298_K_J_per_mol_K": 388, "strongest_harmonic_infrared_bands_[cm⁻¹,km/mol]": [[138, 34], [147, 74]], "atoms_Å": "In 0.000 0.000 0.000; Br -0.653 2.006 -1.895; In -0.670 0.188 -4.070; Br -0.021 -1.818 -2.173"}}, {"species": "InBr", "name": "indium monobromide", "formula": "BrIn", "spin": "singlet", "spins_tried": ["singlet", "triplet"], "starts_relaxed": {"by the learned potential": 14, "by DFT, until clearly higher": 2}, "in_PBE0-D3(BJ)": {"bonds_to_the_centre": [{"ligand": "Br", "count": 1, "distances_Å": {"In–Br": 2.56}, "bond_order": 1.03, "relaxed_force_constant_N_per_m": 131, "ligand's_intrinsic_charge_e": -0.4}], "centre's_charge_e": {"intrinsic": 0.4, "Bader": 0.64}, "dipole_moment_D": 3.5, "highest_filled_level_eV": -7.09, "orbital_gap_eV": 5.2, "zero_point_energy_kJ_per_mol": 1.3, "entropy_at_298_K_J_per_mol_K": 260, "strongest_harmonic_infrared_bands_[cm⁻¹,km/mol]": [[217, 45]], "atoms_Å": "In 0.000 0.000 0.000; Br -0.626 -2.160 1.223"}}], "notes_on_the_results": {"remarks": ["The dimer is bridged by 2 Br."]}, "run_times": ["search over shapes, conformers and spins, with the learned potential OrbMol-v2, 2 runs (2 to 4 atoms): 18 to 38 s each on 4 vCPUs (AMD EPYC).", "PBE0-D3(BJ) relaxations and vibrations, in the DFT code, 2 runs (2 to 4 atoms): 73 to 407 s each on 4 vCPUs (AMD EPYC).", "single points in four functionals, with PBE0's charges and bond orders, in the DFT code, 2 runs (2 to 4 atoms): 26 to 176 s each on 4 vCPUs (AMD EPYC).", "PBE0 single points without and with spin–orbit coupling, in the DFT code, 2 runs (2 to 4 atoms): 5 to 15 s each on 4 vCPUs (AMD EPYC).", "CCSD(T) in a triple-zeta basis, and MP2 in a quadruple-zeta one, in the DFT code (4 atoms): 33 s on 16 vCPUs (AMD EPYC).", "CCSD(T) in a triple-zeta basis, and MP2 in a quadruple-zeta one, in the DFT code (2 atoms): 10 s on 4 vCPUs (AMD EPYC)."]}